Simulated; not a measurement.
{"formula": "MgSi23", "space_group": "Pm-3n", "property": "plasma frequency and Fermi velocity", "method": {"name": "r²SCAN", "program": "The DFT code and BoltzTraP2 26.3.1", "known_error": "In our tests on 28 metals, its plasma frequencies missed the measured ones by 13% in the median and were mostly too high, most of all in the magnets Fe and FeSn, at 1.7 and 2.6 times the measured."}, "notes": ["BoltzTraP2 interpolated the bands from 168 irreducible k-points. The sums over the Fermi surface are at 300 K, without spin–orbit coupling. The plasma frequency is Drude's, unscreened. All electrons are taken to have one mean free path λ, which isn't calculated. Correlations that make electrons heavier are left out."], "caution": "Some of these results are doubtful; see the notes after them.", "values": {"plasma_frequency_eV": 0.63, "rms_fermi_velocity_1e5_m_per_s": 2.55, "resistivity_times_mean_free_path_1e-16_ohm_m2": 337}, "structure": {"cell": {"a": 10.193}, "sites": [["Mg", "2a", 0, 0, 0], ["Si", "6c", 0.25, 0, 0.5], ["Si", "16i", 0.183, 0.183, 0.183], ["Si", "24k", 0, 0.3079, 0.117]], "relaxed_in": "r²SCAN", "starting_structure": "a calculated one from the Alexandria database"}, "ground_state": {"method": "r²SCAN", "program": "dft", "energy_above_hull_meV_per_atom": 128, "magnetic_order": "none"}, "notes_on_the_results": {"notes": ["In this method it has few carriers, whose number rests on a slight overlap of the bands, so these figures are only rough.", "The remaining notes are on the crystal's structure and ground state.", "The ground state's bands, in r²SCAN, touch or overlap only slightly, and that functional can close a real gap."]}, "run_times": {"this_property": ["r²SCAN single point with band energies, 9 runs (48 atoms, 54 k-points): from 14 s (bands at 10 k-points) to 1.9 min (bands at 320 k-points) on 16 vCPUs (AMD EPYC), summing to 10 min.", "BoltzTraP2, band interpolation and Boltzmann transport, 5 runs (48 atoms, 6 bands): from 2 s (10 irreducible k-points) to 3 s (168 irreducible k-points) on 4 vCPUs (AMD EPYC), summing to 11 s.", "Together these used 2.7 vCPU-hours."]}}